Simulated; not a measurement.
{"formula": "CaFeAsF", "space_group": "P4/nmm", "property": "band gap", "method": {"name": "HSE06, without phonons or spin–orbit coupling", "program": "dft", "known_error": "In our tests on 44 magnetic insulators of 3d metals, HSE06 missed the measured gap, mostly an edge of absorption, by 0.7 eV on average, and was usually too wide."}, "notes": ["Whether the gap is direct is judged in the zone of the magnetic cell, which is twice as large as the crystal's primitive cell and folds its bands.", "HSE06 can hold up moments and open a false gap in a compound that is really a metal, as many with one d electron or a mixed valence are.", "The remaining notes are on the crystal's structure and ground state.", "In square sheets of Fe in tetrahedra, r²SCAN gives moments that are too large, and often a gap. Real crystals with such sheets are mostly metals, with smaller moments or, as in FeSe and LiFeAs, no magnetic order.", "r²SCAN can choose the wrong magnetic order, or give one to a crystal that really has none."], "caution": "The crystal's structure or ground state is in some doubt; see the notes after the results.", "structure": {"origin_choice": 2, "cell": {"a": 3.915, "c": 8.583}, "sites": [["Ca", "2c", 0.25, 0.25, 0.3502], ["Fe", "2a", 0.75, 0.25, 0], ["As", "2c", 0.25, 0.25, 0.8314], ["F", "2b", 0.75, 0.25, 0.5]], "relaxed_in": "r²SCAN", "starting_structure": "a calculated one from the Open Quantum Materials Database"}, "values": {"band_gap_eV": 1.12, "gap_type": "direct", "least_direct_gap_eV": 1.12}, "ground_state": {"method": "r²SCAN", "program": "dft", "energy_above_hull_meV_per_atom": 0, "band_gap_eV": 0.35, "magnetic_order": "antiferromagnetic"}, "notes_on_the_results": {"notes": ["The remaining notes are on the crystal's structure and ground state.", "In its magnetic order, a distortion strains the crystal by up to 1.5%, which is averaged out in the structure that is given."]}, "run_times": {"this_property": ["HSE06 single point with band energies (16 atoms, 32 k-points, bands at 3 k-points, spin-polarised): 58 s on 16 vCPUs (AMD EPYC)."]}}